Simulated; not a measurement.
{"formula": "CoNi3Si4", "space_group": "P2_1/m", "property": "surface energy and work function", "of": {"face": "(0 0 1)", "termination": "Si, with Ni at 0.65 Å, Ni at 1.30 Å, Si at 1.97 Å, Si at 2.86 Å and Co at 3.46 Å beneath it as cut"}, "method": {"name": "r²SCAN on a slab", "program": "dft", "known_error": "In our r²SCAN tests, work functions were 0.2 eV too low on average and up to 0.7 (37 faces of 16 crystals), and five elements' mean surface energies within 21% of measurement; compounds' are untested."}, "notes": ["The slab has no spin, so any moment that Ni would take up at the face is left out.", "The surface stress is rough: in our test on one face of a metal, it went from 0.8 to 1.9 N/m with the mesh and the thickness.", "The cut breaks 24.0 Ni–Si (2.26 to 2.36 Å), 12.0 Ni–Ni (2.72 Å) and 12.0 Si–Si (2.62 Å) bonds per nm², for the two new faces together.", "The slab is bare and stoichiometric. A learned potential (PET-OMat) chose its cut and starting positions, from which r²SCAN relaxed it. A reconstruction may have been missed, and no other thickness was tried.", "The remaining notes are on the crystal's structure and ground state.", "r²SCAN puts the magnetic metals Cr, Fe and Co too low in energy beside many of their compounds, so one that has been made can seem unstable, most of all where that element is among its competing phases."], "values": {"surface_energy_J_per_m2": 1.94, "work_function_eV": 4.59, "tensile_surface_stress_averaged_over_directions_N_per_m": -0.5, "outer_atoms_move_out_from_slab_middle_A": {"Si": {"least": -0.47, "greatest": -0.09}}}, "structure": {"cell": {"a": 5.123, "b": 3.259, "c": 11.304, "beta": 90.16}, "sites": [["Co", "2e", 0.0051, 0.25, 0.1546], ["Ni", "2e", 0.0079, 0.25, 0.654], ["Ni", "2e", 0.506, 0.25, 0.0947], ["Ni", "2e", 0.507, 0.25, 0.5963], ["Si", "2e", 0.1712, 0.25, 0.9612], ["Si", "2e", 0.1805, 0.25, 0.4609], ["Si", "2e", 0.6812, 0.25, 0.2866], ["Si", "2e", 0.691, 0.25, 0.7926]], "relaxed_in": "r²SCAN", "starting_structure": "an ordered model of a disordered alloy, made by putting other elements into a structure from the Materials Project or the Crystallography Open Database and relaxing it with the learned potential PET-OMat", "slab": {"atoms": 32, "thickness_A": 11.3, "surface_cell": {"a": 5.12, "b": 6.52, "gamma": 90.0}}}, "ground_state": {"method": "r²SCAN", "program": "dft", "energy_above_hull_meV_per_atom": 9, "magnetic_order": "none"}, "notes_on_the_results": {"notes": ["Relaxing forms new Si–Si bonds of 2.48 Å in place of severed ones, and doubles the face's cell."]}, "run_times": {"this_property": ["The learned potential PET-OMat, first guess at the structure, which DFT may not use (16 atoms): 9 s on 4 vCPUs (Intel Xeon).", "The learned potential PET-OMat, screening and relaxations of candidate slabs, 3 runs (at most 112 atoms): from 51 s (1 face) to 4.9 min (15 faces) on 16 vCPUs (AMD EPYC), summing to 7.2 min.", "r²SCAN relaxation in a fixed cell, 5 runs (cell with vacuum): from 44 s (32 atoms, 48 k-points, 5 steps) to 2.6 min (64 atoms, 24 k-points, 6 steps) on 16 vCPUs, summing to 8.0 min.", "r²SCAN single point, 9 runs: from 30 s (16 atoms, 1,105 k-points) to 3.5 min (64 atoms, 55 k-points, cell with vacuum) on 16 vCPUs (AMD EPYC), summing to 11 min.", "Together these used 7.1 vCPU-hours.", "These runs were for 5 cuts of its faces together."]}}